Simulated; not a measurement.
{"formula": "Sr8PdAu2", "space_group": "C2/m", "property": "Mössbauer parameters", "of": {"nucleus": "197Au"}, "method": {"name": "r²SCAN", "program": "dft", "known_error": "Those of linear gold(I) were 11 to 38% too small, and those of square-planar gold(III) up to 1.9 mm/s off, most of all where the measured one is near zero."}, "notes": ["Spin–orbit coupling is left out, which can move the gradients at and beside Au. In our tests it moved some heavy elements' by next to nothing, and Bi's in Bi₂Se₃ by over half.", "The line was fitted to shifts from −1.47 to +2.45 mm/s, so one outside that range may be further off."], "structure": {"cell": {"a": 13.513, "b": 9.655, "c": 7.477, "beta": 107.71}, "sites": [["Sr", "4i", 0.135, 0, 0.7497], ["Sr", "4i", 0.4219, 0, 0.2332], ["Sr", "8j", 0.1457, 0.2058, 0.253], ["Pd", "2a", 0, 0, 0], ["Au", "4i", 0.3139, 0, 0.5527]], "relaxed_in": "r²SCAN", "starting_structure": "a calculated one from the Alexandria database"}, "values": {"sites": {"Au": {"isomer_shift_mm_per_s": null, "quadrupole_splitting_mm_per_s": -1.26, "Vzz_1e21_V_per_m2": -11.6, "asymmetry": 0.34, "Vzz_axis": "at 68° to its shortest bond (to Sr)"}}}, "ground_state": {"method": "r²SCAN", "program": "dft", "energy_above_hull_meV_per_atom": 21, "magnetic_order": "none"}, "notes_on_the_results": {"notes": ["The parameters are for atoms at rest. Velocities are for the γ ray of 77.3 keV. The splitting has the sign of eQVzz, for the ground level's tabulated quadrupole moment Q of +547 mb (Stone, IAEA, INDC(NDS)-0833, 2021).", "At Au the isomer shift comes out as +7.49 mm/s.", "By Löwdin's projections in the DFT code, Au's d orbitals hold 9.69 electrons, and dxy + dx²−y² − (dxz + dyz)/2 − dz² is −0.01, with z along the axis of Vzz. These counts move charge from anions to cations, so they compare only between sites with like neighbours, and to about 0.03 electron. A positive imbalance makes Vzz more positive, but uneven p orbitals, which aren't counted, often outweigh it.", "The isomer shift is against a source in Pt, from the density at the nucleus by a straight line that is fitted to the measured shifts of 12 sites. It misses those by nearly a fifth of their range, so the shift isn't given as a value."]}, "run_times": {"this_property": ["r²SCAN single point with electric field gradients (11 atoms, 441 k-points): 2.4 min on 4 vCPUs (Intel Xeon).", "r²SCAN single point with electric field gradients on a coarser k-mesh as a check (11 atoms, 196 k-points): 65 s on 4 vCPUs (Intel Xeon).", "r²SCAN single point (11 atoms, 196 k-points): 22 s on 16 vCPUs (AMD EPYC).", "Together these used 20 vCPU-minutes."]}}